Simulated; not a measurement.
{"formula": "C12H17N3O2", "space_group": "P-1", "property": "spin–orbit splittings at the band edges", "method": {"name": "r²SCAN with spin–orbit coupling", "program": "dft", "known_error": "In our tests on 11 semiconductors with no atom heavier than tellurium, r²SCAN's split-off energies were typically 5% under the measured ones (in Carrier and Wei, arXiv:cond-mat/0403409), while its gaps are usually too narrow, and its spin splittings have had only one test against measurement (Sakano et al., arXiv:1205.3005)."}, "notes": ["The bands, and so the gap, were made self-consistent with spin–orbit coupling, with no atom moved.", "The crystal has an inversion, which with time reversal keeps every level twofold, so no band's spins are split.", "Coordinates of k are in the reciprocal axes of the conventional cell.", "The remaining notes are on the crystal's structure and ground state.", "In a crystal of molecules, the gap in r²SCAN+rVV10 was typically 35 to 45% narrower than by G₀W₀ in our tests."], "structure": {"cell": {"a": 7.968, "b": 9.766, "c": 9.917, "alpha": 115.08, "beta": 102.29, "gamma": 109.38}, "sites": [["C", "2i", 0.0848, 0.3952, 0.0775], ["C", "2i", 0.155, 0.214, 0.1787], ["C", "2i", 0.1742, 0.2846, 0.0839], ["C", "2i", 0.2321, 0.032, 0.2743], ["C", "2i", 0.209, 0.8272, 0.4708], ["C", "2i", 0.2083, 0.7422, 0.564], ["C", "2i", 0.2441, 0.1123, 0.1754], ["C", "2i", 0.2645, 0.6211, 0.5367], ["C", "2i", 0.2714, 0.5475, 0.6344], ["C", "2i", 0.3427, 0.4364, 0.6165], ["C", "2i", 0.3629, 0.3686, 0.7214], ["C", "2i", 0.3638, 0.1612, 0.0006], ["H", "2i", 0.0261, 0.3664, 0.9533], ["H", "2i", 0.03, 0.6199, 0.8782], ["H", "2i", 0.0708, 0.2349, 0.2505], ["H", "2i", 0.0593, 0.7898, 0.3973], ["H", "2i", 0.1022, 1.0127, 0.2996], ["H", "2i", 0.1986, 0.5299, 0.1534], ["H", "2i", 0.1621, 0.7836, 0.6633], ["H", "2i", 0.2316, 0.9093, 0.2115], ["H", "2i", 0.2216, 0.5882, 0.7313], ["H", "2i", 0.2836, 0.9673, 0.553], ["H", "2i", 0.295, 0.3469, 0.8922], ["H", "2i", 0.2809, 0.7928, 0.3891], ["H", "2i", 0.3131, 0.5797, 0.4389], ["H", "2i", 0.3598, 0.1151, 0.3919], ["H", "2i", 0.3959, 0.3958, 0.5224], ["H", "2i", 0.4802, 0.1921, 0.8461], ["H", "2i", 0.4671, 0.9383, 0.0871], ["O", "2i", 0.2838, 0.4059, 0.8272], ["O", "2i", 0.4488, 0.282, 0.7096], ["N", "2i", 0.2782, 0.2585, -0.005], ["N", "2i", 0.3466, 0.0845, 0.0862], ["N", "2i", 0.472, 0.1395, 0.9153]], "relaxed_in": "r²SCAN+rVV10", "starting_structure": "a measured one from the Crystallography Open Database"}, "values": {"r²SCAN_gap_without_the_coupling_eV": 2.86, "r²SCAN_gap_with_the_coupling_eV": 2.86, "valence_top_at": "zone-boundary point k = (0.5, −0.5, 0)", "conduction_bottom_at": "zone-boundary point k = (0.5, −0.5, 0)", "valence_spin_splitting_meV": 0, "valence_spin_splitting_coefficient_α_eV_Å": 0, "conduction_spin_splitting_meV": 0, "conduction_spin_splitting_coefficient_α_eV_Å": 0}, "ground_state": {"method": "r²SCAN+rVV10", "program": "dft", "energy_above_hull_meV_per_atom": 141, "magnetic_order": "none"}, "notes_on_the_results": {"notes": ["Without the coupling, neither edge is a threefold level that lies clear of the other bands, so no split-off energy is given.", "The remaining notes are on the crystal's structure and ground state.", "Its volume ends 8% smaller than in the measured structure from which it began. The calculation leaves out thermal and zero-point expansion."]}, "run_times": {"this_property": ["r²SCAN single point, 2 runs (68 atoms): 7 s (18 k-points) and 14 s (80 k-points) on 16 vCPUs (AMD EPYC).", "r²SCAN single point with band energies, 3 runs (68 atoms, 18 k-points): from 9 s (bands at 15 k-points) to 21 s (bands at 81 k-points) on 16 vCPUs (AMD EPYC), summing to 42 s.", "r²SCAN+SOC single point with band energies (68 atoms, 18 k-points, with a search for the band edges over many further k-points): 17 s on 16 vCPUs (AMD EPYC).", "Together these used 21 vCPU-minutes."]}}